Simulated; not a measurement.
{"formula": "Y3MgAg2", "space_group": "P4/mmm", "property": "Bader charges", "method": {"name": "r²SCAN, with Bader's analysis of the density", "program": "our DFT code", "known_error": "In our tests on over 100 crystals, our DFT code's and VASP's mean charges of an element differed by 0.01 e in the median, and by about 0.3 e at most, in perchlorates, where our DFT code's match a calculation with all the electrons."}, "notes": ["Sites are numbered by element in the order of the structure's list, and are given only where an element's atoms differ by 0.05 e or more.", "A Bader charge is not an oxidation state: in a salt it's usually smaller, and in an alloy it also counts how the atoms share the space.", "Our own script averages the atoms' charges, and gives any maximum of the density on a bond between two like atoms of a non-metal or metalloid to those atoms.", "Electrons between the atoms, as in an electride, count as an atom's unless the density has a maximum there."], "structure": {"cell": {"a": 3.652, "c": 11.309}, "sites": [["Y", "1a", 0, 0, 0], ["Y", "2g", 0, 0, 0.3173], ["Mg", "1d", 0.5, 0.5, 0.5], ["Ag", "2h", 0.5, 0.5, 0.165]], "relaxed_in": "r²SCAN", "starting_structure": "a calculated one from the Alexandria database"}, "values": {"mean_charges_e": {"Y": 1.41, "Mg": -0.71, "Ag": -1.76}, "charges_of_unlike_sites_e": {"Y1": 1.59, "Y2": 1.32}, "mean_basin_volumes_Å3": {"Y": 19.3, "Mg": 28.5, "Ag": 32.3}}, "ground_state": {"method": "r²SCAN", "program": "our DFT code", "energy_above_hull_meV_per_atom": 9, "magnetic_order": "none"}, "run_times": {"this_property": ["Our DFT code, r²SCAN single point with Bader charges (6 atoms, 588 k-points): 13 s on 4 vCPUs (AMD EPYC)."]}}